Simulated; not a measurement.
{"property": "adsorption energy beyond DFT", "adsorbate": "aniline", "adsorbate_name": "aniline", "adsorbate_formula": "C6H7N", "surface": "dried amorphous SiO₂, with strained, exposed Si and 1.4 free OH per nm²", "series": ["Adsorption of ammonia and the primary amines, RNH2, on dried amorphous SiO₂, with strained, exposed Si and 1.4 free OH per nm², changing the group R", "Adsorption of substituted benzenes on dried amorphous SiO₂, with strained, exposed Si and 1.4 free OH per nm², changing the substituent", "Adsorption of aniline on amorphous SiO₂, changing how the surface is ended"], "definition": "The energy of the slab with one adsorbate, less those of the relaxed clean slab and the free adsorbate, so that a negative one means binding. It has no zero-point, thermal or spin–orbit term.", "slab": "The slab was cut from a glass that the learned potential PET-MAD-S 1.6 quenched from the melt, and that r²SCAN+rVV10 relaxed to zero stress. Its lower part is held, and the cut bonds there are capped with H or OH. That potential chose which silanols to condense, and annealed the top, and r²SCAN+rVV10 then chose among several forms. Its cell has 58 O, 29 Si and 8 H, and one adsorbate on one side, which is 0.69 per nm².", "structures": "A value beyond DFT is from single points on r²SCAN+rVV10's lattice and structures, and not at its own minimum. The structure with the adsorbate is the lowest found in which it stays whole, from poses that learned potentials proposed. Its N is bonded to 1 Si of the surface.", "methods": {"RPA": "Exact exchange and the RPA's correlation on PBEsol's orbitals, with PAW, cutoffs of 570 eV for the orbitals and 200 eV for the response, and the DFT code's own corrections for that cutoff and for the mesh. It takes the whole slab, without spin, in a cell 22 Å high, with the Γ point, and the free adsorbate in a box. rSE adds renormalised single excitations.", "CCSD(T)-corrected": "The slab's value in RPA+rSE, plus CCSD(T)'s less RPA+rSE's on the slab's atoms that lie round the adsorbate, which are cut alike from the clean slab. With H on their 15 cut bonds they make a cluster of 2 separate pieces, H14O10Si8 and H2O. CCSD(T) is MP2, extrapolated from triple- and quadruple-zeta sets with half of the counterpoise correction, plus its difference from MP2 in the smaller set, with frozen cores, frozen natural orbitals and a tolerance of 1 meV. The sets are correlation-consistent, with diffuse functions on N and O. The cluster's RPA is extrapolated like its MP2, and its functionals take the larger set.", "the functionals": "Plane-wave PAW DFT, with a dipole correction and Gaussian smearing of 0.01 eV, extrapolated to none. r²SCAN+rVV10 relaxed the slabs at a cutoff of 570 eV with the Γ point. rev-vdW-DF2, RPBE-D3, HSE06-D3 and ωB97M-V are self-consistent single points on those structures, at 510 eV (570 for ωB97M-V). D3 is the dftd3 library's, with zero damping for RPBE and Becke–Johnson damping for HSE06. The free adsorbate is in a box, at Γ, relaxed from a conformer that the learned potential OrbMol chose. The DFT code's cutoffs are the middle of a smooth edge, and its single points have its search for lower electronic states. The slab's runs have no spin, and that with the adsorbate was tested for a magnetic state."}, "known_errors": {"beyond DFT": "Against 14 measured energies of small molecules on hydroxylated silica, CCSD(T)-corrected erred by 0.43 eV (79%) on average, nearly all by binding too strongly, which missed our marks; r²SCAN+rVV10 erred by 0.51 eV (95%) in the same cases. All but one set a powder against the best site of one patch of glass, which is a hollow or a strained Si. In tests of convergence alone, a finer mesh or a higher response cutoff moved the RPA by 0.01 eV (1%) on average. A larger cluster moved the corrected value by 0.01 eV (1%). It also keeps the difference between RPA+rSE in plane waves and in Gaussians, which was 0.02 eV (2%) on average and 0.09 eV at most.", "the functionals": "Against 14 measured energies of small molecules on hydroxylated silica, r²SCAN+rVV10 failed our check. It missed them by 0.51 eV on average (95% of their mean), mostly binding too strongly, and changes between like cases by 0.30 eV (326%). The other methods' errors in the energies were 83% in rev-vdW-DF2, 78% in RPBE-D3, 101% in HSE06-D3 and 93% in ωB97M-V. All but one of those cases set a powder against the best site of a small patch of glass, which has deep hollows and strained Si. They leave out additions across a Si–O bond, by a rule made after the first results. On quartz, the one crystal, r²SCAN+rVV10's error was 5%. In 76 adsorptions of molecules on silicon and, less often, its oxide and nitride, mostly weak ones, the mean differences from our values corrected to CCSD(T) were 8% (0.05 eV) for r²SCAN+rVV10, 10% for rev-vdW-DF2, 12% for ωB97M-V, 15% for RPBE-D3 and 17% for HSE06-D3. In 70 random cases, two searches that were at least as thorough as this one differed by over 0.05 eV in five (by up to 1.2 eV, or about 50%), and in a sixth only one of them found a minimum with the molecule whole. So a lower structure is missed in a few per cent or more. In 25 cases, 1.3 to 2 times the area moved the energy by 0.02 eV on average (1%), and 0.19 at most. In 27 cases on nine crystalline faces, a slab half as thick again moved it by 0.01 eV on average (1%) and 0.08 at most, but on rutile TiO₂(110) the thickness moved it by up to 0.3 eV (12%). "}, "notes": ["This is one patch of 1.5 nm² of one glass, whose sites differ from each other and from other patches'. It has strained small rings, and hollows about 5 Å deep. Its two silanols are a vicinal pair, with no hydrogen bond. One top Si is strongly flattened, and may be unusually reactive.", "The energies here count from a higher, metastable form."], "by_how_much_each_binds_more_than_that_CCSD(T)_value_percent": {"RPA+rSE": 0, "RPA": -6, "r²SCAN+rVV10": -1, "rev-vdW-DF2": -9, "RPBE-D3": -11, "HSE06-D3": 3, "ωB97M-V": 4}, "parts_of_RPA+rSE_eV": {"without_correlation": -0.48, "RPA_correlation": -1.21, "single_excitations": -0.11}, "the_cluster": {"adsorption_energy_on_it_alone_eV": {"r²SCAN+rVV10": -1.04, "ωB97M-V": -1.08, "Hartree–Fock": -0.04, "MP2": -1.12, "RPA": -0.94, "RPA+rSE": -1.06, "CCSD(T)": -1.05}, "the_slab's_CCSD(T)_value_with_r²SCAN+rVV10_in_place_of_RPA+rSE_eV": -1.79, "whole_counterpoise_correction_of_extrapolated_MP2_eV": 0.029, "largest_T1_diagnostic": 0.013, "structure": {"about": "In Å, with z along the outward normal. The cluster's last 15 H are its caps.", "adsorbate": ["N 0.00 0.00 0.00", "C 1.42 0.35 0.05", "C 1.81 1.64 -0.28", "C 3.16 1.95 -0.29", "C 4.11 0.99 0.05", "C 3.70 -0.29 0.40", "C 2.35 -0.62 0.39", "H -0.12 -0.96 0.31", "H -0.53 0.61 0.62", "H 1.07 2.39 -0.54", "H 3.47 2.95 -0.58", "H 5.17 1.23 0.02", "H 4.43 -1.04 0.67", "H 2.03 -1.63 0.63"], "cluster": ["O 1.58 2.74 -4.24", "Si 3.18 2.94 -4.34", "Si 0.24 1.86 -4.11", "Si 3.86 -0.07 -3.95", "O 3.93 1.57 -3.86", "O 2.33 -0.51 -3.65", "Si 1.31 -1.70 -3.22", "O 4.85 -0.76 -2.86", "O 2.28 -2.90 -2.68", "O 0.15 1.11 -2.71", "O 0.14 -1.25 -2.18", "Si 5.62 -1.96 -2.08", "Si -0.81 0.13 -1.73", "O 4.47 -2.86 -1.25", "Si -2.87 2.41 -1.52", "Si 3.20 -3.82 -1.74", "O -1.54 1.61 -1.16", "O -2.33 -0.70 -1.58", "O 1.79 4.92 -0.21", "H 2.57 5.20 0.27", "H 3.54 3.25 -5.75", "H 3.53 4.12 -3.51", "H 0.18 0.80 -5.15", "H -0.92 2.76 -4.39", "H 4.27 -0.52 -5.30", "H 0.66 -2.25 -4.44", "H 6.25 -2.93 -3.01", "H 6.71 -1.32 -1.31", "H -3.22 2.75 -2.92", "H -3.92 1.39 -1.27", "H -2.62 3.77 -0.96", "H 2.18 -4.47 -0.88", "H 3.87 -5.02 -2.30", "H -3.25 -0.47 -1.71", "H 1.39 5.58 -0.78"]}}, "run_times": ["r²SCAN+rVV10 and ωB97M-V on capped clusters or the free adsorbate, in a quadruple-zeta basis, in the DFT code (49 atoms): 13 s on one H200.", "r²SCAN+rVV10 and ωB97M-V on capped clusters or the free adsorbate, in a quadruple-zeta basis, in the DFT code (14 atoms): 4 s on 16 vCPUs (AMD EPYC).", "MP2 on capped clusters or the adsorbate, in triple- and quadruple-zeta bases, in the DFT code (49 atoms): 173 s on one H200.", "MP2 on capped clusters or the adsorbate, in triple- and quadruple-zeta bases, in the DFT code (14 atoms): 9 s on 16 vCPUs (AMD EPYC).", "the RPA on PBEsol's orbitals, for capped clusters or the adsorbate, in triple- and quadruple-zeta bases, in the DFT code (49 atoms): 134 s on one H200.", "the RPA on PBEsol's orbitals, for capped clusters or the adsorbate, in triple- and quadruple-zeta bases, in the DFT code (14 atoms): 9 s on 16 vCPUs (AMD EPYC).", "CCSD(T) on capped clusters or the free adsorbate, in a triple-zeta basis, in the DFT code (49 atoms): 43 s on one H200.", "CCSD(T) on capped clusters or the free adsorbate, in a triple-zeta basis, in the DFT code (14 atoms): 25 s on 16 vCPUs (AMD EPYC).", "the RPA on PBEsol's orbitals, in the DFT code, 2 runs (14 to 109 atoms): 38 to 68 s each on one H200.", "the RPA on PBEsol's orbitals, in the DFT code (95 atoms): 72 s on one H100."]}